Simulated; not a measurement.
{"formula": "CaCuSiO4·H2O", "space_group": "P2_1/c", "property": "altermagnetism and spin splitting", "method": {"name": "r²SCAN+U (U = 3 eV on Cu)", "program": "dft", "known_error": "Its classing of a given order agreed with a second analysis for all 137 antiferromagnets in our tests, so it is as sure as the calculated order and structure."}, "notes": ["The remaining notes are on the crystal's structure and ground state.", "In our tests on ten oxides and oxychlorides of divalent Cu, the gap in r²SCAN with a U missed measured ones by 0.4 eV on average, and was from 1.0 too narrow to 0.4 too wide.", "r²SCAN+U can choose the wrong magnetic order, or give one to a crystal that really has none."], "structure": {"cell": {"a": 5.02, "b": 16.082, "c": 5.342, "beta": 102.98}, "sites": [["Ca", "4e", 0.1503, 0.1767, 0.3448], ["Cu", "2a", 0, 0, 0], ["Cu", "2d", 0.5, 0, 0.5], ["H", "4e", 0.1505, 0.6684, 0.7346], ["H", "4e", 0.3278, 0.739, 0.9097], ["Si", "4e", 0.4796, 0.1117, 0.9695], ["O", "4e", 0.1462, 0.7088, 0.8718], ["O", "4e", 0.1868, 0.6034, 0.4658], ["O", "4e", 0.344, 0.0543, 0.1685], ["O", "4e", 0.3448, 0.0859, 0.6729], ["O", "4e", 0.3982, 0.2062, 0.0271]], "relaxed_in": "r²SCAN+U (U = 3 eV on Cu)", "starting_structure": "a measured one from the Crystallography Open Database"}, "values": {"is_altermagnet": false, "largest_spin_moment_within_a_sphere_μB": 0.7, "best_other_order_less_best_altermagnet_meV_per_magnetic_atom": -1.2}, "ground_state": {"method": "r²SCAN+U", "program": "dft", "energy_above_hull_meV_per_atom": 0, "magnetic_order": "antiferromagnetic"}, "notes_on_the_results": {"notes": ["In the calculated order, spins are opposed in all of the Cu1–Cu2 pairs at 3.23 Å and in none at 4.06 Å. An element's sites are numbered as they come in the structure. The real crystal's pattern can be another.", "It isn't an altermagnet, since a translation takes one spin's atoms to the other's, which makes the two spins' bands the same at every k-point. Of the orders that were searched, the best altermagnet lies 1.2 meV per Cu higher."]}}